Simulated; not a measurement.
{"formula": "Y6BiSb3Te2", "space_group": "C2/m", "property": "relaxed structure and formation energy", "method": {"name": "r²SCAN+rVV10", "program": "dft"}, "notes": ["A learned potential took the relaxation's first steps, and DFT finished it. No distortion of lower symmetry was looked for, except any that an order of spins or orbitals brings, so the crystal may be unstable against one.", "The values with spin–orbit coupling rest on a further run, with no atom moved. All the others leave it out.", "The hull is built from a list of measured and predicted phases of these elements, in the same method. Most of those were relaxed by a learned potential and then loosely by DFT, which in a few left the potential's cell as it was.", "In our tests the cohesive energies of 22 transition metals missed by 0.4 eV per atom on average, and a compound carries its elements' errors in proportion.", "Without spin–orbit coupling, which lowers free atoms of Tl, Pb, Bi and Po, the cohesive energy is too high.", "The states at the Fermi level are averaged over about 0.1 eV.", "A label such as Y1 counts that element's sites, in the structure's order.", "The formation energy is relative to hcp Y (ferromagnetic in r²SCAN+rVV10, unlike the real metal; the moments lower that metal by about 40 meV per Y atom), rhombohedral Bi, rhombohedral Sb and trigonal Te.", "Our list of phases has no other structure of this formula, so none was compared."], "structure": {"cell": {"a": 19.089, "b": 4.376, "c": 8.754, "beta": 103.4}, "sites": [["Y", "4i", 0.1638, 0, 0.5893], ["Y", "4i", 0.1677, 0, 0.0761], ["Y", "4i", 0.4976, 0, 0.2525], ["Bi", "2a", 0, 0, 0], ["Sb", "2c", 0, 0, 0.5], ["Sb", "4i", 0.3324, 0, 0.1673], ["Te", "4i", 0.3326, 0, 0.6655]], "relaxed_in": "r²SCAN+rVV10", "before_relaxation": {"source": "a calculated one from the Alexandria database", "space_group": "C2/m", "cell": {"a": 19.194, "b": 4.403, "c": 8.803, "beta": 103.41}, "sites": [["Y", "4i", 0.1637, 0, 0.5893], ["Y", "4i", 0.168, 0, 0.0764], ["Y", "4i", 0.4977, 0, 0.2534], ["Bi", "2a", 0, 0, 0], ["Sb", "2c", 0, 0, 0.5], ["Sb", "4i", 0.3325, 0, 0.1673], ["Te", "4i", 0.3325, 0, 0.6653]]}}, "values": {"formation_energy_eV_per_atom": -1.454, "energy_above_hull_meV_per_atom": 2, "cohesive_energy_eV_per_atom": 4.95, "band_gap_eV": 0.0, "states_at_fermi_level_per_eV_per_atom": 0.32, "unenhanced_sommerfeld_coefficient_mJ_per_K2_per_mol_of_atoms": 0.74, "density_g_per_cm3": 6.36, "volume_Å3_per_atom": 29.64, "magnetic_order": "none", "formation_energy_with_spin_orbit_eV_per_atom": -1.448, "band_gap_with_spin_orbit_eV": 0.0, "states_at_fermi_level_with_spin_orbit_per_eV_per_atom": 0.32, "dimensions_of_bonding": 3, "is_polar": false, "nearest_neighbours_Å": {"Y–Sb": 3.04, "Y–Bi": 3.12, "Y–Te": 3.13}, "neighbours": {"Y1": "3 Sb at 3.04 Å and 3 Te (1 at 3.13 and 2 at 3.14 Å)", "Y2": "3 Sb (2 at 3.05 and 1 at 3.06 Å), 1 Bi at 3.12 Å and 2 Te at 3.15 Å", "Y3": "3 Sb at 3.07 Å, 2 Bi at 3.12 Å and 1 Te at 3.15 Å", "Bi": "6 Y at 3.12 Å [octahedron]", "Sb1 and Sb2": "6 Y at 3.04 to 3.07 Å [octahedron]", "Te": "6 Y (1 at 3.13, 2 at 3.14 and 3 at 3.15 Å) [TeY₆ octahedron]"}, "lowest_mixture_of_other_formulas": [{"formula": "Y3Sb2Te", "space_group": "Immm", "share_of_atoms": 0.667, "formation_energy_eV_per_atom": -1.506, "structure_is_from": "OQMD"}, {"formula": "Y4Bi3Te", "space_group": "I4/mmm", "share_of_atoms": 0.222, "formation_energy_eV_per_atom": -1.272, "structure_is_from": "Alexandria"}, {"formula": "Y2SbTe", "space_group": "R-3m", "share_of_atoms": 0.111, "formation_energy_eV_per_atom": -1.527, "structure_is_by_analogy": true}], "energy_above_that_mixture_meV_per_atom": 2}, "notes_on_the_results": {"notes": ["Through its 3 Te, Y1 shares edges with 3 Y, and corners with 9 Y (Y–Te–Y 88 to 179°). Through its 2 Te, Y2 shares an edge with 1 Y, and corners with 8 Y (Y–Te–Y 88 to 179°). Through its 1 Te, Y3 shares corners with 5 Y (Y–Te–Y 88 to 179°). That count leaves out Bi and Sb.", "No lower state came from starting with parallel spins."], "on_the_method": {"known_error": "On compounds with a large volume per atom in our tests, it missed measured formation enthalpies by 0.06 eV per atom and volumes by 1.7% on average. Its competing phases and elements may have used any of our builds. Put on one zero, their energies agreed within 0.13 meV per atom in nine of ten, but about one magnetic run in fifty ended in another state."}}, "run_times": {"relaxation_and_ground_state": ["The learned potential PET-MAD, first guess at the structure, which DFT may not use (12 atoms): 15 s on 4 vCPUs (AMD EPYC).", "r²SCAN+rVV10 single point (12 atoms, 36 k-points, spin-polarised): 25 s on 4 vCPUs (AMD EPYC).", "r²SCAN+rVV10 single point, 4 runs (12 atoms): from 7 s (96 k-points, light settings) to 13 s (288 k-points) on 16 vCPUs (AMD EPYC), summing to 42 s.", "r²SCAN+rVV10 relaxation (12 atoms, 120 k-points, 5 steps): 17 s on 16 vCPUs (AMD EPYC).", "r²SCAN+rVV10 single point with band energies (12 atoms, 135 k-points, bands at 196 k-points): 19 s on 16 vCPUs (AMD EPYC).", "r²SCAN+rVV10 single point with density of states (12 atoms, 80 k-points, 640-point k-mesh for the density of states): 11 s on 16 vCPUs (AMD EPYC).", "r²SCAN+rVV10+SOC single point with density of states (12 atoms, 80 k-points, 640-point k-mesh for the density of states): 71 s on 16 vCPUs (AMD EPYC).", "Together these used 45 vCPU-minutes."]}}